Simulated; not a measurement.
{"series": "Wurtzites with 8 Y on cation sites, in a cell of 48 formula units, as a film at -1% strain", "what_changes": "the host", "about": "These values are gathered from the members' own records, and the series may have further members that aren't given here. A pair of members is compared in the methods that have both. The methods disagree on it if two put it in opposite orders, each by more than any stated margin, and it's otherwise too close to tell if one is within that margin. Signs are counted likewise. A percentage is null where the mean size is within the margin. Agreement between methods doesn't show that they're right.", "quantities": [{"quantity": "the wurtzite phase's gap, in eV", "methods_and_checks": ["DFT, from structures that the learned potential PET-MAD proposed. Each semilocal functional has its own relaxations, and any other method is a single point on those of r²SCAN+rVV10. A film is a bulk cell, strained from its own composition's stress-free wurtzite phase. The gap counts a defect's level. The nearest checks against measurements follow. The HSE06 gap, against AlScN, AlBN, AlYN and ZnMgO films: 12% off on 13 values (mark 10%); the changes are 39% off; 7 of 8 go the right way. This missed our marks."], "members": [{"member": "AlN", "r²SCAN+rVV10": 3.91, "r²SCAN": 3.94, "PBEsol": 3.28, "LDA": 3.46, "HSE06": 4.68}, {"member": "GaN", "r²SCAN+rVV10": 2.36, "r²SCAN": 2.37, "PBEsol": 1.91, "LDA": 2.09, "HSE06": 3.26}, {"member": "Al0.75Sc0.25N", "r²SCAN+rVV10": 3.4, "r²SCAN": 3.43, "PBEsol": 2.94, "LDA": 2.92, "HSE06": 4.22}, {"member": "Al0.67Sc0.33N", "r²SCAN+rVV10": 3.19, "r²SCAN": 3.23, "PBEsol": 2.77, "LDA": 2.72, "HSE06": 4.04}], "agreement": {"margin": 0.03, "all methods": {"on_each_member's_sign": {"agree": 4, "disagree": 0}, "on_each_pair's_order": {"agree": 6, "disagree": 0}}, "r²SCAN against r²SCAN+rVV10": {"on_each_member's_sign": {"agree": 4, "disagree": 0}, "on_each_pair's_order": {"agree": 6, "disagree": 0}, "mean_difference": 0.0275, "mean_absolute_difference_as_percent_of_the_mean_size": 0.9, "mean_absolute_difference_in_changes_between_members_as_percent_of_their_mean_size": 1.9}, "PBEsol against r²SCAN+rVV10": {"on_each_member's_sign": {"agree": 4, "disagree": 0}, "on_each_pair's_order": {"agree": 6, "disagree": 0}, "mean_difference": -0.49, "mean_absolute_difference_as_percent_of_the_mean_size": 15.2, "mean_absolute_difference_in_changes_between_members_as_percent_of_their_mean_size": 13.2}, "LDA against r²SCAN+rVV10": {"on_each_member's_sign": {"agree": 4, "disagree": 0}, "on_each_pair's_order": {"agree": 6, "disagree": 0}, "mean_difference": -0.417, "mean_absolute_difference_as_percent_of_the_mean_size": 13.0, "mean_absolute_difference_in_changes_between_members_as_percent_of_their_mean_size": 13.4}, "HSE06 against r²SCAN+rVV10": {"on_each_member's_sign": {"agree": 4, "disagree": 0}, "on_each_pair's_order": {"agree": 6, "disagree": 0}, "mean_difference": 0.835, "mean_absolute_difference_as_percent_of_the_mean_size": 26.0, "mean_absolute_difference_in_changes_between_members_as_percent_of_their_mean_size": 8.6}}}, {"quantity": "the barrier to uniform reversal by the layered hexagonal structure, in meV per formula unit", "methods_and_checks": ["DFT, from structures that the learned potential PET-MAD proposed. Each semilocal functional has its own relaxations, and any other method is a single point on those of r²SCAN+rVV10. A film is a bulk cell, strained from its own composition's stress-free wurtzite phase. A barrier is its top over the starting state, so it leaves out the larger climb from any lower structure on the way. Barriers have no measured values. The nearest checks against measurements follow, for r²SCAN+rVV10. The steepest slope of a uniform reversal's energy against its polarisation, in stress-free cells, against alloy films' coercive fields: 4.0 times as large on 9 values (mark 50%). This missed our marks. In clamped AlScN it's 6 times. Films switch by nuclei and moving walls. That slope's relative changes, against those of coercive fields: the changes are 39% off; 12 of 14 go the right way. This met our marks."], "members": [{"member": "AlN", "r²SCAN+rVV10": 466.0, "r²SCAN": 466.6, "PBEsol": 422.8, "LDA": 434.9, "HSE06": 456.6}, {"member": "GaN", "r²SCAN+rVV10": 491.4, "r²SCAN": 478.3, "PBEsol": 463.8, "LDA": 489.3, "HSE06": 486.0}, {"member": "Al0.75Sc0.25N", "r²SCAN+rVV10": 295.3, "r²SCAN": 304.4, "PBEsol": 246.5, "LDA": 241.7, "HSE06": 291.2}, {"member": "Al0.67Sc0.33N", "r²SCAN+rVV10": 224.8, "r²SCAN": 239.2, "PBEsol": 177.9, "LDA": 167.8, "HSE06": 223.5}], "agreement": {"margin": 2.0, "all methods": {"on_each_member's_sign": {"agree": 4, "disagree": 0}, "on_each_pair's_order": {"agree": 6, "disagree": 0}}, "r²SCAN against r²SCAN+rVV10": {"on_each_member's_sign": {"agree": 4, "disagree": 0}, "on_each_pair's_order": {"agree": 6, "disagree": 0}, "mean_difference": 2.75, "mean_absolute_difference_as_percent_of_the_mean_size": 2.5, "mean_absolute_difference_in_changes_between_members_as_percent_of_their_mean_size": 9.4}, "PBEsol against r²SCAN+rVV10": {"on_each_member's_sign": {"agree": 4, "disagree": 0}, "on_each_pair's_order": {"agree": 6, "disagree": 0}, "mean_difference": -41.6, "mean_absolute_difference_as_percent_of_the_mean_size": 11.3, "mean_absolute_difference_in_changes_between_members_as_percent_of_their_mean_size": 6.9}, "LDA against r²SCAN+rVV10": {"on_each_member's_sign": {"agree": 4, "disagree": 0}, "on_each_pair's_order": {"agree": 6, "disagree": 0}, "mean_difference": -36.0, "mean_absolute_difference_as_percent_of_the_mean_size": 9.7, "mean_absolute_difference_in_changes_between_members_as_percent_of_their_mean_size": 19.3}, "HSE06 against r²SCAN+rVV10": {"on_each_member's_sign": {"agree": 4, "disagree": 0}, "on_each_pair's_order": {"agree": 6, "disagree": 0}, "mean_difference": -5.05, "mean_absolute_difference_as_percent_of_the_mean_size": 1.4, "mean_absolute_difference_in_changes_between_members_as_percent_of_their_mean_size": 2.6}}}, {"quantity": "the barrier on the lowest free path found, in meV per formula unit", "methods_and_checks": ["DFT, from structures that the learned potential PET-MAD proposed. Each semilocal functional has its own relaxations, and any other method is a single point on those of r²SCAN+rVV10. A film is a bulk cell, strained from its own composition's stress-free wurtzite phase. A barrier is its top over the starting state, so it leaves out the larger climb from any lower structure on the way. On a free path the rows of atoms needn't reverse in step, so its barrier depends on the cell's size. The main method is r²SCAN+rVV10. The other methods have only the saddle that is highest in the main one. Barriers have no measured values. The nearest checks against measurements follow, for r²SCAN+rVV10. The steepest slope of a uniform reversal's energy against its polarisation, in stress-free cells, against alloy films' coercive fields: 4.0 times as large on 9 values (mark 50%). This missed our marks. In clamped AlScN it's 6 times. Films switch by nuclei and moving walls. That slope's relative changes, against those of coercive fields: the changes are 39% off; 12 of 14 go the right way. This met our marks."], "members": [{"member": "AlN", "r²SCAN+rVV10": 64.1, "r²SCAN": 61.1, "PBEsol": 61.8, "LDA": 64.4, "HSE06": 60.3}, {"member": "GaN", "r²SCAN+rVV10": 97.1, "r²SCAN": 91.8, "PBEsol": 91.7, "LDA": 97.7, "HSE06": 90.4}, {"member": "Al0.75Sc0.25N", "r²SCAN+rVV10": 53.1, "r²SCAN": 47.4, "PBEsol": 52.9, "LDA": 57.2, "HSE06": 46.6}, {"member": "Al0.67Sc0.33N", "r²SCAN+rVV10": 51.1, "r²SCAN": 49.6, "PBEsol": 47.4, "LDA": 48.2, "HSE06": 47.9}], "agreement": {"margin": 2.0, "all methods": {"on_each_member's_sign": {"agree": 4, "disagree": 0}, "on_each_pair's_order": {"agree": 5, "disagree": 1}}, "r²SCAN against r²SCAN+rVV10": {"on_each_member's_sign": {"agree": 4, "disagree": 0}, "on_each_pair's_order": {"agree": 5, "disagree": 0, "too_close_to_tell": 1}, "mean_difference": -3.87, "mean_absolute_difference_as_percent_of_the_mean_size": 5.8, "mean_absolute_difference_in_changes_between_members_as_percent_of_their_mean_size": 10.0}, "PBEsol against r²SCAN+rVV10": {"on_each_member's_sign": {"agree": 4, "disagree": 0}, "on_each_pair's_order": {"agree": 5, "disagree": 0, "too_close_to_tell": 1}, "mean_difference": -2.9, "mean_absolute_difference_as_percent_of_the_mean_size": 4.4, "mean_absolute_difference_in_changes_between_members_as_percent_of_their_mean_size": 11.4}, "LDA against r²SCAN+rVV10": {"on_each_member's_sign": {"agree": 4, "disagree": 0}, "on_each_pair's_order": {"agree": 5, "disagree": 0, "too_close_to_tell": 1}, "mean_difference": 0.525, "mean_absolute_difference_as_percent_of_the_mean_size": 3.0, "mean_absolute_difference_in_changes_between_members_as_percent_of_their_mean_size": 14.3}, "HSE06 against r²SCAN+rVV10": {"on_each_member's_sign": {"agree": 4, "disagree": 0}, "on_each_pair's_order": {"agree": 5, "disagree": 0, "too_close_to_tell": 1}, "mean_difference": -5.05, "mean_absolute_difference_as_percent_of_the_mean_size": 7.6, "mean_absolute_difference_in_changes_between_members_as_percent_of_their_mean_size": 8.9}}}, {"quantity": "the polarisation that reverses by the layered hexagonal structure, in μC/cm²", "methods_and_checks": ["DFT, from structures that the learned potential PET-MAD proposed. Each semilocal functional has its own relaxations, and any other method is a single point on those of r²SCAN+rVV10. A film is a bulk cell, strained from its own composition's stress-free wurtzite phase. The nearest checks against measurements follow, for r²SCAN+rVV10. The polarisation, against the remanent one of AlScN, AlBN, AlYN, AlGdN, GaScN and ZnMgO films: 7% off on 15 values (mark 10%); the changes are 37% off; 6 of 6 go the right way. This met our marks."], "members": [{"member": "AlN", "r²SCAN+rVV10": 125.6, "r²SCAN": 125.3, "PBEsol": 124.6, "LDA": 126.5}, {"member": "GaN", "r²SCAN+rVV10": 125.5, "r²SCAN": 124.8, "PBEsol": 125.2, "LDA": 127.7}, {"member": "Al0.75Sc0.25N", "r²SCAN+rVV10": 106.6, "r²SCAN": 107.2, "PBEsol": 104.7, "LDA": 105.1}, {"member": "Al0.67Sc0.33N", "r²SCAN+rVV10": 97.2, "r²SCAN": 98.6, "PBEsol": 94.1, "LDA": 92.9}], "agreement": {"margin": 0.3, "all methods": {"on_each_member's_sign": {"agree": 4, "disagree": 0}, "on_each_pair's_order": {"agree": 5, "disagree": 1}}, "r²SCAN against r²SCAN+rVV10": {"on_each_member's_sign": {"agree": 4, "disagree": 0}, "on_each_pair's_order": {"agree": 5, "disagree": 0, "too_close_to_tell": 1}, "mean_difference": 0.25, "mean_absolute_difference_as_percent_of_the_mean_size": 0.7, "mean_absolute_difference_in_changes_between_members_as_percent_of_their_mean_size": 6.9}, "PBEsol against r²SCAN+rVV10": {"on_each_member's_sign": {"agree": 4, "disagree": 0}, "on_each_pair's_order": {"agree": 5, "disagree": 0, "too_close_to_tell": 1}, "mean_difference": -1.57, "mean_absolute_difference_as_percent_of_the_mean_size": 1.4, "mean_absolute_difference_in_changes_between_members_as_percent_of_their_mean_size": 8.9}, "LDA against r²SCAN+rVV10": {"on_each_member's_sign": {"agree": 4, "disagree": 0}, "on_each_pair's_order": {"agree": 5, "disagree": 0, "too_close_to_tell": 1}, "mean_difference": -0.675, "mean_absolute_difference_as_percent_of_the_mean_size": 2.0, "mean_absolute_difference_in_changes_between_members_as_percent_of_their_mean_size": 21.0}}}]}